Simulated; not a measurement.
{"formula": "CoIrZnAl", "space_group": "F-43m", "property": "Mössbauer parameters", "of": {"nucleus": "193Ir"}, "method": {"name": "r²SCAN", "program": "dft", "known_error": "These runs use the DFT code's usual PAW data, as the ground state did."}, "notes": ["The hyperfine field rests on the calculated magnetic order, leaves out its orbital and dipolar parts, which can be as large, and isn't given as a value. It has hardly been tested at this nucleus, and may be several times off.", "Spin–orbit coupling is left out, which can move the gradients at and beside Ir. In our tests it moved some heavy elements' by next to nothing, and Bi's in Bi₂Se₃ by over half.", "The gradients are those of the magnetic state, whose order, uneven filling of the orbitals or slight distortion can give a site a gradient or an asymmetry that the structure's symmetry forbids.", "The remaining notes are on the crystal's structure and ground state.", "r²SCAN puts the magnetic metals Cr, Fe and Co too low in energy beside many of their compounds, so one that has been made can seem unstable, most of all where that element is among its competing phases."], "caution": "The crystal's structure or ground state is in some doubt; see the notes after the results.", "values": {"sites": {"Ir": {"isomer_shift_mm_per_s": 0.14, "quadrupole_splitting_mm_per_s": -0.01, "Vzz_1e21_V_per_m2": -0.047, "asymmetry": 0, "Vzz_axis": "along ⟨111⟩ (along its bonds to Al and Zn)", "contact_hyperfine_field_T": null}}}, "structure": {"cell": {"a": 5.894}, "sites": [["Co", "4a", 0, 0, 0], ["Ir", "4b", 0.5, 0.5, 0.5], ["Zn", "4c", 0.25, 0.25, 0.25], ["Al", "4d", 0.75, 0.75, 0.75]], "relaxed_in": "r²SCAN", "starting_structure": "a calculated one from the Open Quantum Materials Database"}, "ground_state": {"method": "r²SCAN", "program": "dft", "energy_above_hull_meV_per_atom": 75, "magnetic_order": "antiferromagnetic"}, "notes_on_the_results": {"notes": ["The parameters are for atoms at rest. Velocities are for the γ ray of 73 keV. The splitting has the sign of eQVzz, for the ground level's tabulated quadrupole moment Q of +751 mb (Stone, IAEA, INDC(NDS)-0833, 2021).", "At Ir the calculation gives a contact hyperfine field of size 0.9 T.", "By Löwdin's projections in the DFT code, Ir's d orbitals hold 8.40 electrons, and dxy + dx²−y² − (dxz + dyz)/2 − dz² is 0.00, with z along the axis of Vzz. These counts move charge from anions to cations, so they compare only between sites with like neighbours, and to about 0.03 electron. A positive imbalance makes Vzz more positive, but uneven p orbitals, which aren't counted, often outweigh it.", "The isomer shift is against Ir metal, from the density at the nucleus by a straight line that is fitted to the measured shifts of 7 sites. So few sites make the known error itself unsure, and five of them are complex ions, which we calculated in salts of our own choice.", "The structure's symmetry would allow no gradient at Ir, but the magnetic order, or a distortion too slight to be shown, breaks that symmetry.", "The remaining notes are on the crystal's structure and ground state.", "Only some starts reach its moments, and DFT often gives such a metal moments that the real one lacks, so this one's may not be real."]}, "run_times": {"this_property": ["r²SCAN single point with electric field gradients (8 atoms, 4,000 k-points, spin-polarised): 31 s on 16 vCPUs (Intel Xeon).", "r²SCAN single point with electric field gradients on a coarser k-mesh as a check (8 atoms, 2,048 k-points, spin-polarised): 1.9 min on 4 vCPUs (Intel Xeon).", "r²SCAN single point (8 atoms, 864 k-points, spin-polarised): 73 s on 4 vCPUs (AMD EPYC).", "Together these used 21 vCPU-minutes."]}}